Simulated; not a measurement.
{"formula": "C11H10Cl2N2", "space_group": "Cc", "property": "Bader charges", "method": {"name": "r²SCAN+rVV10, with Bader's analysis of the density", "program": "our DFT code", "known_error": "In our tests on over 100 crystals, our DFT code's and VASP's mean charges of an element differed by 0.01 e in the median, and by about 0.3 e at most, in perchlorates, where our DFT code's match a calculation with all the electrons."}, "notes": ["Sites are numbered by element in the order of the structure's list, and are given only where an element's atoms differ by 0.05 e or more.", "A Bader charge is not an oxidation state: in a salt it's usually smaller, and in an alloy it also counts how the atoms share the space.", "Our own script averages the atoms' charges, and gives any maximum of the density on a bond between two like atoms of a non-metal or metalloid to those atoms.", "The remaining notes are on the crystal's structure and ground state.", "In a crystal of molecules, the gap in r²SCAN+rVV10 was typically 35 to 45% narrower than by G₀W₀ in our tests."], "values": {"mean_charges_e": {"C": 0.19, "H": 0.11, "N": -1.31, "Cl": -0.29}, "charges_of_unlike_sites_e": {"C1": -0.01, "C2": 0.51, "C3": 0.41, "C4": -0.03, "C5": -0.03, "C6": 0.09, "C7": 0.6, "C8": 0.04, "C9": 0.5, "C10": 0.0, "C11": 0.03, "H1": 0.09, "H2": 0.05, "H3": 0.06, "H4": 0.05, "H5": 0.07, "H6": 0.08, "H7": 0.08, "H8": 0.48, "H9": 0.04, "H10": 0.08, "Cl1": -0.26, "Cl2": -0.31}, "mean_basin_volumes_Å3": {"C": 9.6, "H": 5.8, "N": 14.5, "Cl": 29.7}}, "structure": {"cell": {"a": 4.568, "b": 17.454, "c": 13.205, "beta": 100.6}, "sites": [["C", "4a", 0, 0.0024, 0], ["C", "4a", 0.0147, 0.0206, 0.8959], ["C", "4a", 0.0791, 0.3638, 0.1388], ["C", "4a", 0.1492, 0.4037, 0.9323], ["C", "4a", 0.1814, 0.0434, 0.0798], ["C", "4a", 0.1913, 0.2831, 0.1275], ["C", "4a", 0.1792, 0.4277, 0.834], ["C", "4a", 0.2058, 0.0797, 0.8756], ["C", "4a", 0.3034, 0.4418, 0.0187], ["C", "4a", 0.3682, 0.1005, 0.0585], ["C", "4a", 0.3749, 0.1186, 0.9556], ["H", "4a", 0.0209, 0.2414, 0.1363], ["H", "4a", -0.0031, 0.3573, 0.9386], ["H", "4a", 0.0486, 0.3723, 0.2179], ["H", "4a", 0.0487, 0.3982, 0.7687], ["H", "4a", 0.1772, 0.0298, 0.1597], ["H", "4a", 0.2101, 0.0941, 0.7963], ["H", "4a", 0.2642, 0.274, 0.0544], ["H", "4a", 0.3342, 0.4627, 0.1741], ["H", "4a", 0.3586, 0.1314, 0.5892], ["H", "4a", 0.5103, 0.1317, 0.1192], ["N", "4a", 0.2779, 0.4233, 0.1163], ["N", "4a", 0.3517, 0.4841, 0.8129], ["Cl", "4a", 0.103, 0.3068, 0.4297], ["Cl", "4a", 0.51, 0.2618, 0.2263]], "relaxed_in": "r²SCAN+rVV10", "starting_structure": "a measured one from the Crystallography Open Database"}, "ground_state": {"method": "r²SCAN+rVV10", "program": "our DFT code", "energy_above_hull_meV_per_atom": 280, "magnetic_order": "none"}, "notes_on_the_results": {"notes": ["The basins leave out 3% of the cell, where the density is under 0.001 electrons per bohr³."]}, "run_times": {"this_property": ["Our DFT code, r²SCAN+rVV10 single point with Bader charges (50 atoms, 108 k-points): 38 s on 16 vCPUs (AMD EPYC)."]}}